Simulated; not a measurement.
{"series": "added X (15.2 per nm², or 3/2 for each (1×1) cell of the unreconstructed face), on bare Mo(100)", "what_changes": "the halogen X", "about": "These values are gathered from the members' own records, and the series may have further members that aren't given here. A pair of members is compared in the methods that have both. The methods disagree on it if two put it in opposite orders, each by more than any stated margin, and it's otherwise too close to tell if one is within that margin. Signs are counted likewise. A percentage is null where the mean size is within the margin. Agreement between methods doesn't show that they're right.", "quantities": [{"quantity": "the mean energy of 1/2 X₂(g) → X(surface), in eV", "methods_and_checks": ["r²SCAN+rVV10, on the lowest structures that a search on learned potentials and DFT's relaxations found. A mean or a change counts from the starting surface. RPBE and rev-vdW-DF2 are single points on the r²SCAN+rVV10 structures and lattice, and of those only rev-vdW-DF2 has dispersion. The cell keeps the untreated lattice, so a modified layer can be strained. Energies have no zero-point, thermal or spin–orbit terms, and none is a barrier. Against measurements, r²SCAN+rVV10 overbound atoms on metals by a mean 12% of their bonds (28% for halogens), where RPBE erred by 5%, and its shifts of levels were off by 38%. Both missed our marks."], "members": [{"member": "F", "note": "The added atoms lie on the surface, and break none of its back bonds. Its own record lists a doubt.", "r²SCAN+rVV10": -4.24, "RPBE": -3.55, "rev-vdW-DF2": -3.96}, {"member": "Cl", "note": "Back bonds broken in the cell: 6. Added atoms that lie beneath a neighbour: 2. Atoms other than H, N, O, S and halogens that lie over 1.2 Å from the starting places that they best match: 1 Mo (up to 5.5 Å; 1 lifted by over 1.5 Å, and at most 4.6). New bonds among the surface's own atoms: 1 Mo–Mo. These changes count from a shifted, turned or mirrored copy of the starting surface, which is nearer to this structure. A lifted Mo is in a nearly free MoCl₄ molecule, as its one bond to the rest is 2.80 Å long, against 2.25 for its shortest. Its own record lists a doubt.", "r²SCAN+rVV10": -2.46, "RPBE": -1.8, "rev-vdW-DF2": -2.22}, {"member": "Br", "note": "Back bonds broken in the cell: 6. Added atoms that lie beneath a neighbour: 2. Atoms other than H, N, O, S and halogens that lie over 1.2 Å from the starting places that they best match: 1 Mo (up to 5.9 Å; 1 lifted by over 1.5 Å, and at most 5.1). New bonds among the surface's own atoms: 1 Mo–Mo. These changes count from a shifted, turned or mirrored copy of the starting surface, which is nearer to this structure. A lifted Mo is in a nearly free MoBr₄ molecule, as its one bond to the rest is 3.06 Å long, against 2.39 for its shortest. Its own record lists a doubt.", "r²SCAN+rVV10": -2.09, "RPBE": -1.39, "rev-vdW-DF2": -1.87}], "agreement": {"margin": 0.03, "all methods": {"on_each_member's_sign": {"agree": 3, "disagree": 0}, "on_each_pair's_order": {"agree": 3, "disagree": 0}}, "RPBE against r²SCAN+rVV10": {"on_each_member's_sign": {"agree": 3, "disagree": 0}, "on_each_pair's_order": {"agree": 3, "disagree": 0}, "mean_difference": 0.683, "mean_absolute_difference_as_percent_of_the_mean_size": 23.3, "mean_absolute_difference_in_changes_between_members_as_percent_of_their_mean_size": 1.9}, "rev-vdW-DF2 against r²SCAN+rVV10": {"on_each_member's_sign": {"agree": 3, "disagree": 0}, "on_each_pair's_order": {"agree": 3, "disagree": 0}, "mean_difference": 0.247, "mean_absolute_difference_as_percent_of_the_mean_size": 8.4, "mean_absolute_difference_in_changes_between_members_as_percent_of_their_mean_size": 2.8}}}, {"quantity": "the change of the work function, in eV", "methods_and_checks": [{"for": ["F"], "about": "r²SCAN+rVV10, on the lowest structures that a search on learned potentials and DFT's relaxations found. A mean or a change counts from the starting surface. RPBE and rev-vdW-DF2 are single points on the r²SCAN+rVV10 structures and lattice, and of those only rev-vdW-DF2 has dispersion. The cell keeps the untreated lattice, so a modified layer can be strained. Energies have no zero-point, thermal or spin–orbit terms, and none is a barrier. Against measurements, r²SCAN+rVV10 overbound atoms on metals by a mean 12% of their bonds (28% for halogens), where RPBE erred by 5%, and its shifts of levels were off by 38%. Both missed our marks."}, {"for": ["Cl", "Br"], "about": "r²SCAN+rVV10, on the lowest structures that a search on learned potentials and DFT's relaxations found. A mean or a change counts from the starting surface. RPBE and rev-vdW-DF2 are single points on the r²SCAN+rVV10 structures and lattice, and of those only rev-vdW-DF2 has dispersion. The cell keeps the untreated lattice, so a modified layer can be strained. Energies have no zero-point, thermal or spin–orbit terms, and none is a barrier. Against measurements, r²SCAN+rVV10 overbound atoms on metals by a mean 12% of their bonds (28% for halogens), where RPBE erred by 5%, and its shifts of levels were off by 38%. Both missed our marks. A rebuilt layer's shift of levels depends on the structure that its search ended in, which all the methods share. In 76 such layers a second search moved it by a mean 22% (0.24 eV) in r²SCAN+rVV10, and by up to 2 eV, with a change of sign. It moved 78 plain overlayers' shifts by a mean 4%, and seven of those by 0.05 to 0.5 eV."}], "members": [{"member": "F", "note": "Its own record lists a doubt.", "r²SCAN+rVV10": 2.77, "RPBE": 2.58, "rev-vdW-DF2": 2.52}, {"member": "Cl", "note": "Its own record lists a doubt.", "r²SCAN+rVV10": 1.87, "RPBE": 1.74, "rev-vdW-DF2": 1.44}, {"member": "Br", "note": "Its own record lists a doubt.", "r²SCAN+rVV10": 1.3, "RPBE": 1.25, "rev-vdW-DF2": 1.03}], "agreement": {"margin": 0.03, "all methods": {"on_each_member's_sign": {"agree": 3, "disagree": 0}, "on_each_pair's_order": {"agree": 3, "disagree": 0}}, "RPBE against r²SCAN+rVV10": {"on_each_member's_sign": {"agree": 3, "disagree": 0}, "on_each_pair's_order": {"agree": 3, "disagree": 0}, "mean_difference": -0.123, "mean_absolute_difference_as_percent_of_the_mean_size": 6.2, "mean_absolute_difference_in_changes_between_members_as_percent_of_their_mean_size": 9.5}, "rev-vdW-DF2 against r²SCAN+rVV10": {"on_each_member's_sign": {"agree": 3, "disagree": 0}, "on_each_pair's_order": {"agree": 3, "disagree": 0}, "mean_difference": -0.317, "mean_absolute_difference_as_percent_of_the_mean_size": 16.0, "mean_absolute_difference_in_changes_between_members_as_percent_of_their_mean_size": 12.2}}}, {"quantity": "the energy to take off MoX₄(g), in eV", "methods_and_checks": ["r²SCAN+rVV10. Each value is one local removal from the lowest structure that a search found, with ligands from within 5 Å. What stays behind was only relaxed, so a value is an upper bound, and can jump by several eV between members with the atom that was within reach and how well its hole heals. All the methods share those structures, so their agreement doesn't make such a jump a trend in etching. None has been checked against a measurement. RPBE and rev-vdW-DF2 are single points on the r²SCAN+rVV10 structures and lattice, and of those only rev-vdW-DF2 has dispersion. The cell keeps the untreated lattice, so a modified layer can be strained. Energies have no zero-point, thermal or spin–orbit terms, and none is a barrier."], "members": [{"member": "F", "note": "Bonds cut: 4 Mo–Mo and 5 Mo–F. It had 3 of its 4 ligands, and took 1 from other atoms. Its own record lists a doubt.", "r²SCAN+rVV10": 4.81, "RPBE": 1.98, "rev-vdW-DF2": 4.46}, {"member": "Cl", "note": "Bonds cut: 1 Mo–Cl. It had 4 of its 4 ligands already. Its own record lists a doubt.", "r²SCAN+rVV10": 0.63, "RPBE": -0.52, "rev-vdW-DF2": 0.54}, {"member": "Br", "note": "Bonds cut: 1 Mo–Br. It had 4 of its 4 ligands already. Its own record lists a doubt.", "r²SCAN+rVV10": 0.67, "RPBE": -0.58, "rev-vdW-DF2": 0.55}], "agreement": {"margin": 0.03, "all methods": {"on_each_member's_sign": {"agree": 1, "disagree": 2}, "on_each_pair's_order": {"agree": 2, "disagree": 1}}, "RPBE against r²SCAN+rVV10": {"on_each_member's_sign": {"agree": 1, "disagree": 2}, "on_each_pair's_order": {"agree": 2, "disagree": 1}, "mean_difference": -1.74, "mean_absolute_difference_as_percent_of_the_mean_size": 85.6, "mean_absolute_difference_in_changes_between_members_as_percent_of_their_mean_size": 40.2}, "rev-vdW-DF2 against r²SCAN+rVV10": {"on_each_member's_sign": {"agree": 3, "disagree": 0}, "on_each_pair's_order": {"agree": 2, "disagree": 0, "too_close_to_tell": 1}, "mean_difference": -0.187, "mean_absolute_difference_as_percent_of_the_mean_size": 9.2, "mean_absolute_difference_in_changes_between_members_as_percent_of_their_mean_size": 6.2}}}, {"quantity": "the energy to take off MoX₅(g), in eV", "methods_and_checks": ["r²SCAN+rVV10. Each value is one local removal from the lowest structure that a search found, with ligands from within 5 Å. What stays behind was only relaxed, so a value is an upper bound, and can jump by several eV between members with the atom that was within reach and how well its hole heals. All the methods share those structures, so their agreement doesn't make such a jump a trend in etching. None has been checked against a measurement. RPBE and rev-vdW-DF2 are single points on the r²SCAN+rVV10 structures and lattice, and of those only rev-vdW-DF2 has dispersion. The cell keeps the untreated lattice, so a modified layer can be strained. Energies have no zero-point, thermal or spin–orbit terms, and none is a barrier."], "members": [{"member": "Cl", "note": "Bonds cut: 2 Mo–Cl. It had 5 of its 5 ligands already. Its own record lists a doubt.", "r²SCAN+rVV10": 2.24, "RPBE": 0.32, "rev-vdW-DF2": 1.84}, {"member": "Br", "note": "Bonds cut: 2 Mo–Br. It had 5 of its 5 ligands already. Its own record lists a doubt.", "r²SCAN+rVV10": 2.02, "RPBE": -0.11, "rev-vdW-DF2": 1.6}], "agreement": {"margin": 0.03, "all methods": {"on_each_member's_sign": {"agree": 1, "disagree": 1}, "on_each_pair's_order": {"agree": 1, "disagree": 0}}, "RPBE against r²SCAN+rVV10": {"on_each_member's_sign": {"agree": 1, "disagree": 1}, "on_each_pair's_order": {"agree": 1, "disagree": 0}, "mean_difference": -2.02, "mean_absolute_difference_as_percent_of_the_mean_size": 95.1, "mean_absolute_difference_in_changes_between_members_as_percent_of_their_mean_size": 95.5}, "rev-vdW-DF2 against r²SCAN+rVV10": {"on_each_member's_sign": {"agree": 2, "disagree": 0}, "on_each_pair's_order": {"agree": 1, "disagree": 0}, "mean_difference": -0.41, "mean_absolute_difference_as_percent_of_the_mean_size": 19.2, "mean_absolute_difference_in_changes_between_members_as_percent_of_their_mean_size": 9.1}}}]}